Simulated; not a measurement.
{"formula": "C13H12MnN8", "space_group": "P-1", "property": "band gap and magnetic moments under pressure", "method": {"name": "r²SCAN+rVV10, from cells of slightly less and more volume with the shape and atoms relaxed, at 0 K", "program": "dft", "known_error": "In our tests of r²SCAN on nine mostly stiff crystals without moments, the gap's dE/d ln V was on average 1.0 eV from the measured one and its dE/dP 7 meV per GPa, though a soft crystal's error per GPa can be many times that, and those tests say nothing of a magnet's slopes."}, "notes": ["The remaining notes are on the crystal's structure and ground state.", "r²SCAN makes azides too stable beside N₂. So an azide can seem stable though the real one would release energy by giving off N₂.", "Without a U, the gap in r²SCAN+rVV10 of a compound with moments on an open d shell can be several times too narrow.", "r²SCAN+rVV10 can choose the wrong magnetic order, or give one to a crystal that really has none."], "caution": "The crystal's structure or ground state is in some doubt; see the notes after the results.", "values": {"gap_slope_with_pressure_meV_per_GPa": null, "gap_slope_with_log_volume_eV": null, "least_direct_gap_slope_with_log_volume_eV": null, "log_moment_slope_with_log_volume": null, "hydrostatic_bulk_modulus_GPa": null}, "structure": {"cell": {"a": 7.169, "b": 9.888, "c": 10.037, "alpha": 99.16, "beta": 89.65, "gamma": 104.86}, "sites": [["Mn", "2i", 0.2184, 0.1215, 0.4778], ["C", "2i", -0.0653, 0.6551, 0.8633], ["C", "2i", 0.045, 0.2454, 0.2247], ["C", "2i", 0.0705, 0.8921, 0.8145], ["C", "2i", 0.0325, 0.6953, 0.9879], ["C", "2i", 0.1758, 0.4064, 0.4157], ["C", "2i", 0.175, 0.9309, 0.9373], ["C", "2i", 0.153, 0.8313, 0.0242], ["C", "2i", 0.2683, 0.4452, 0.5494], ["C", "2i", 0.3071, 0.0766, 0.9748], ["C", "2i", 0.2979, 0.5832, 0.6184], ["C", "2i", 0.3965, 0.374, 0.7274], ["C", "2i", 0.3758, 0.615, 0.7493], ["C", "2i", 0.4251, 0.5084, 0.8044], ["N", "2i", 0.0525, 0.8984, 0.4145], ["N", "2i", 0.1117, 0.8004, 0.3633], ["N", "2i", 0.136, 0.2774, 0.354], ["N", "2i", 0.1671, 0.705, 0.3138], ["N", "2i", 0.3187, 0.3421, 0.6026], ["N", "2i", 0.3791, 0.063, 0.6303], ["N", "2i", 0.4271, 0.0862, 0.33], ["N", "2i", 0.4755, 0.9881, 0.6481], ["H", "2i", 0.1581, 0.451, 0.1647], ["H", "2i", 0.0813, 0.9684, 0.7465], ["H", "2i", 0.0144, 0.6213, 0.0589], ["H", "2i", 0.1385, 0.4911, 0.3728], ["H", "2i", 0.2395, 0.1568, 0.9495], ["H", "2i", 0.2276, 0.8614, 0.1223], ["H", "2i", 0.2601, 0.663, 0.5693], ["H", "2i", 0.3454, 0.0993, 0.0825], ["H", "2i", 0.4404, 0.0856, 0.9193], ["H", "2i", 0.5118, 0.4706, 0.0943], ["H", "2i", 0.4369, 0.2885, 0.7655], ["H", "2i", 0.3983, 0.7211, 0.8056]], "relaxed_in": "r²SCAN+rVV10", "starting_structure": "a measured one from the Crystallography Open Database"}, "ground_state": {"method": "r²SCAN+rVV10", "program": "dft", "energy_above_hull_meV_per_atom": 265, "band_gap_eV": 0.82, "magnetic_order": "antiferromagnetic"}, "notes_on_the_results": {"notes": ["Under pressure the cell's shape doesn't follow smoothly, so the numbers that follow may be far off, and don't count as results. With 2% less and more volume (steps of 0.02 in ln V), and the shape and atoms relaxed, in the same magnetic order, the pressure changes by +0.22 and −0.19 GPa, which is a bulk modulus of 10.2 GPa. Each 1% of volume changes a by 0.43%, b by 0.18% and c by 0.23%, and the angles too. The r²SCAN+rVV10 gap changes by +8 meV when squeezed and by −6 meV when stretched, so dE/d ln V is −0.36 eV and dE/dP is 35.0 meV per GPa. The least direct gap changes by +12 meV when squeezed and by −8 meV when stretched, so its dE/d ln V is −0.51 eV and its dE/dP is 49.7 meV per GPa. The integral of the spin density's size, which is 0.15 μB per atom, changes by +0.02% when squeezed and by −0.02% when stretched, so d ln m/d ln V is −0.01.", "The remaining notes are on the crystal's structure and ground state.", "The crystal's relaxation moved far from the starting structure.", "Its volume ends 8% smaller than in the measured structure from which it began. The calculation leaves out thermal and zero-point expansion."]}, "run_times": {"this_property": ["r²SCAN+rVV10 relaxation in a fixed cell, 11 runs (136 atoms, 36 k-points, spin-polarised): from 2.6 min (1 step) to 13 min (11 steps) on 16 vCPUs, summing to 88 min.", "r²SCAN+rVV10 single point with band energies, 3 runs (136 atoms, 36 k-points, spin-polarised): from 2.5 min (bands at 35 k-points) to 3.1 min (bands at 42 k-points) on 16 vCPUs (AMD EPYC), summing to 8.1 min.", "Together these used 26 vCPU-hours."]}}